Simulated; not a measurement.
{"formula": "Sr2InWO6", "space_group": "P2_1/c", "property": "dielectric response", "method": {"name": "r²SCAN+U (U = 3 eV on W) finite displacements for the vibrations and the Born charges, by forces and Berry phases, and HSE06 perturbation theory for the electronic permittivity, at 0 K, in its magnetic order", "program": "dft", "known_error": "In our tests of this method on magnetic insulators in which HSE06 gave a value, most of them with a U, the electronic permittivity was typically 5% from the measured one (12 crystals, whose mean errors reached 10%), and the static one typically 7% (15, many measured at room temperature, whose mean errors reached 21%), but no tested crystal had a moment on a 4d or 5d metal."}, "notes": ["Perturbation theory here doesn't take r²SCAN with spin, so the electronic permittivity is HSE06's, on the same structure.", "The indices and the reflectance, at normal incidence, hold well below the gap and above the vibrations, and the polarisability is by Clausius and Mossotti's relation. A single permittivity is a mean over directions, and the single index and the reflectance follow from the mean electronic permittivity. The principal indices are listed lowest first, and the birefringence is their spread.", "Tensors have x along a and y in the plane of a and b, and a Born tensor is that of the atom at its site's listed position, with a row for each direction of the field. An element's sites are numbered in the structure's order.", "The listed frequencies are harmonic, at Γ and transverse, with each degenerate set given once. Stability away from Γ wasn't calculated.", "The values leave out spin–orbit coupling.", "The remaining notes are on the crystal's structure and ground state.", "The gap in r²SCAN+U may be too narrow, but a U on Mo or W can also open a gap in a crystal that is really a metal.", "The magnetic orders were compared without spin–orbit coupling, which is strong on W, and can change which is lowest.", "r²SCAN+U can choose the wrong magnetic order, or give one to a crystal that really has none.", "A U can give moments to a compound with one d electron that really has none, as it does the metal SrVO₃, and VO₂, whose ions really pair."], "values": {"static_permittivity": 19.7, "electronic_permittivity": 4.26, "ionic_permittivity": 15.4, "refractive_index": 2.06, "principal_refractive_indices": [2.061, 2.063, 2.065], "birefringence": 0.003, "reflectance_below_the_gap": 0.12, "electronic_polarisability_Å3_per_formula_unit": 16.6, "static_permittivity_tensor": [[19.6, 0, -1.0], [0, 20.7, 0], [-1.0, 0, 18.6]], "electronic_permittivity_tensor": [[4.25, 0, 0], [0, 4.26, 0], [0, 0, 4.25]], "born_charges_e": [{"site": "Sr", "mean": 2.51, "tensor": [[2.59, -0.17, -0.05], [-0.08, 2.51, 0], [0.03, 0.05, 2.44]]}, {"site": "In", "mean": 4.0, "tensor": [[4.04, -0.3, 0.32], [0.13, 3.99, 0.05], [-0.28, 0.13, 3.98]]}, {"site": "W", "mean": 6.12, "tensor": [[6.46, 0.38, -0.46], [0.66, 6.14, -0.07], [0.19, -0.2, 5.75]]}, {"site": "O1", "mean": -2.47, "tensor": [[-1.91, -0.12, -0.35], [-0.17, -1.66, 0.14], [-0.42, 0.15, -3.84]]}, {"site": "O2", "mean": -2.64, "tensor": [[-3.33, 1.23, 0.22], [1.29, -2.82, -0.18], [0.21, -0.13, -1.79]]}, {"site": "O3", "mean": -2.46, "tensor": [[-2.61, -0.95, 0.25], [-0.99, -3.09, 0.36], [0.23, 0.24, -1.67]]}], "infrared_active_frequencies_cm-1": [93, 99, 106, 107, 121, 129, 135, 143, 147, 181, 197, 206, 214, 218, 219, 236, 241, 252, 256, 277, 288, 313, 327, 339, 357, 374, 426, 558, 562, 578, 580, 592, 597], "permittivity_that_each_adds": [0.08, 0.1, 0.38, 0.45, 0.0, 0.12, 1.57, 0.68, 0.58, 0.61, 1.61, 0.37, 0.77, 0.53, 0.59, 0.34, 0.05, 0.0, 0.53, 1.72, 1.14, 0.0, 0.84, 0.75, 0.01, 0.03, 0.05, 0.1, 0.27, 0.24, 0.34, 0.07, 0.48], "other_optical_frequencies_cm-1": [98, 113, 115, 137, 137, 143, 150, 163, 173, 220, 249, 275, 276, 312, 374, 387, 388, 415, 568, 569, 576, 705, 792, 804], "highest_polar_longitudinal_frequency_cm-1": 746}, "structure": {"cell": {"a": 5.706, "b": 5.747, "c": 9.895, "beta": 124.67}, "sites": [["Sr", "4e", 0.2558, 0.0315, 0.7513], ["In", "2a", 0, 0, 0], ["W", "2d", 0.5, 0, 0.5], ["O", "4e", 0.1877, 0.0202, 0.2584], ["O", "4e", 0.2662, 0.6993, 0.0323], ["O", "4e", 0.3346, 0.2215, 0.0412]], "relaxed_in": "r²SCAN+U (U = 3 eV on W)", "starting_structure": "a calculated one from the Alexandria database"}, "ground_state": {"method": "r²SCAN+U", "program": "dft", "energy_above_hull_meV_per_atom": 34, "magnetic_order": "ferromagnetic"}, "notes_on_the_results": {"notes": ["Of the 15.4 that the ions add to the mean permittivity, 1.72 comes from the vibration at 277 cm⁻¹ (kinetic energy 63% O and 35% W), 1.61 from that at 197 cm⁻¹ (35% In, 31% O, 17% W and 17% Sr) and 1.57 from that at 135 cm⁻¹ (63% Sr, 16% O and 13% W). The lowest vibration that adds 0.1 or more is at 99 cm⁻¹ (49% Sr and 43% W), and adds 0.10. The polar vibrations' mean frequency, weighted by what each adds and taken over inverse squares, is 192 cm⁻¹.", "The lowest optical vibration's kinetic energy is 42% Sr, 34% W, 12% O and 12% In, and the highest one's 100% O.", "The structure's symmetry forbids piezoelectricity.", "For comparison, the crystal was relaxed again and calculated wholly in PBEsol, with a U of 6.2 eV on W. Its volume there is 0.8% smaller. Its gap on the k-mesh is then 1.92 eV. That gives a mean electronic permittivity of 4.66 and a static one of 20.1, with the lowest vibration at 89 cm⁻¹. That relaxation, and any run in PBEsol with phonons or Berry phases, count in this record's times, but not in its values."]}, "run_times": {"this_property": ["r²SCAN+U finite-difference Γ-point phonons with their ground state (20 atoms, 60 k-points, spin-polarised): 8.5 min on 16 vCPUs (AMD EPYC).", "r²SCAN+U single point with Berry-phase polarisation, 31 runs (20 atoms, 100 k-points, spin-polarised): 19 to 47 s each on 16 vCPUs (AMD EPYC), summing to 18 min.", "HSE06 single point (20 atoms, 18 k-points, spin-polarised): 2.7 min on 16 vCPUs (AMD EPYC).", "HSE06 DFPT permittivity and Born charges with their ground state (20 atoms, 18 k-points, further k-points of its own for the field's response, spin-polarised): 4.0 min on 32 vCPUs (AMD EPYC).", "PBEsol+U single point, 4 runs (20 atoms, spin-polarised): from 9 s (24 k-points, light settings) to 19 s (36 k-points) on 4 vCPUs (AMD EPYC), summing to 56 s.", "PBEsol+U single point (20 atoms, 150 k-points, spin-polarised): 17 s on 16 vCPUs (AMD EPYC).", "PBEsol+U search for the lowest filling of the orbitals, 2 runs (20 atoms, 12 k-points, spin-polarised, light settings): 10 s to 2.0 min each on 4 vCPUs (AMD EPYC).", "PBEsol+U relaxation (20 atoms, 36 k-points, spin-polarised, 9 steps): 16 s on 16 vCPUs (AMD EPYC).", "PBEsol+U single point with band energies, 2 runs (20 atoms, 150 k-points, spin-polarised): 15 s (bands at 20 k-points) and 29 s (bands at 97 k-points) on 16 vCPUs (AMD EPYC).", "PBEsol+U DFPT Γ-point phonons, permittivity and Born charges with their ground state (20 atoms, 60 k-points, further k-points of its own for the field's response, spin-polarised): 3.0 min on 16 vCPUs (AMD EPYC).", "Together these used 11 vCPU-hours."]}}